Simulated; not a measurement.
{"formula": "Rb2ThF6", "space_group": "P-62m", "property": "Seebeck coefficient against doping and temperature", "of": {"carriers": "holes"}, "method": {"name": "Boltzmann equation at a constant relaxation time, on r²SCAN's bands with spin–orbit coupling", "program": "The DFT code and BoltzTraP2 26.3.1", "known_error": "In our only tests with gaps over 1 eV in r²SCAN, on three oxides and TiCoSb, whose gaps reach 2.2 eV, it fell short of all 14 measured coefficients, typically by a third."}, "notes": ["BoltzTraP2 interpolated the bands from 76 k-points that symmetry leaves distinct, and misses further points near the edges by about 2 meV.", "Each mass is that of one parabolic band with as many holes and the same conductivity or Seebeck coefficient.", "The values without an axis are for grains of all orientations side by side.", "While one sign of carrier conducts, the coefficient depends on how the relaxation time changes with energy, and not on its length. The second set of values has scattering in proportion to the density of states, which in doped crystals missed measurements by more, nearly always falling short, and sometimes had the wrong sign.", "Doping only moves the Fermi level in the static crystal's bands, which is crude at 10²¹ per cm³. Phonon drag and polarons are left out, and whether the crystal can be so doped or so heated isn't calculated.", "The remaining notes are on the crystal's structure and ground state.", "The gap of a halide in r²SCAN is typically 25 to 35% too narrow, by our tests."], "caution": "Some of these results are doubtful; see the notes after them.", "values": {"net_doping_per_cm3": [1e+18, 1e+19, 1e+20, 1e+21], "seebeck_coefficient_microvolt_per_K": {"300 K": [786, 588, 390, 192], "600 K": [862, 663, 465, 269], "900 K": [904, 706, 508, 310]}, "seebeck_coefficient_with_scattering_by_density_of_states_microvolt_per_K": {"300 K": [754, 555, 357, 160], "600 K": [829, 631, 432, 236], "900 K": [879, 681, 482, 286]}, "seebeck_coefficient_by_axis_microvolt_per_K": {"a": {"300 K": [780, 582, 384, 187], "600 K": [842, 644, 446, 247], "900 K": [876, 678, 480, 281]}, "c": {"300 K": [789, 590, 392, 194], "600 K": [868, 670, 472, 276], "900 K": [912, 714, 516, 319]}}, "conductivity_over_relaxation_time_1e18_per_ohm_m_s": {"300 K": [0.0034, 0.034, 0.34, 3.1], "600 K": [0.002, 0.02, 0.2, 1.9], "900 K": [0.0015, 0.015, 0.15, 1.4]}, "conductivity_over_relaxation_time_by_axis_1e18_per_ohm_m_s": {"a": {"300 K": [0.0015, 0.015, 0.14, 1.3], "600 K": [0.00079, 0.0079, 0.078, 0.73], "900 K": [0.00051, 0.0051, 0.051, 0.48]}, "c": {"300 K": [0.0074, 0.074, 0.73, 6.8], "600 K": [0.0045, 0.045, 0.45, 4.3], "900 K": [0.0034, 0.034, 0.34, 3.3]}}, "fermi_level_below_the_valence_band_top_eV": {"300 K": [-0.19, -0.13, -0.07, 0.0], "600 K": [-0.43, -0.31, -0.19, -0.07], "900 K": [-0.69, -0.51, -0.33, -0.15]}, "conductivity_mass_in_electron_masses": {"300 K": [8.2, 8.2, 8.3, 9.0], "600 K": [14, 14, 14, 15], "900 K": [19, 19, 19, 20]}, "seebeck_mass_in_electron_masses": {"300 K": [9.7, 9.7, 9.6, 8.9], "600 K": [8.6, 8.7, 8.6, 8.5], "900 K": [8.0, 8.0, 8.0, 7.9]}, "highest_power_factor_over_relaxation_time_1e10_W_per_m_K2_s": {"300 K": 12, "600 K": 14, "900 K": 14}, "doping_at_that_power_factor_per_cm3": {"300 K": 1e+21, "600 K": 1e+21, "900 K": 1e+21}, "seebeck_coefficient_at_that_power_factor_microvolt_per_K": {"300 K": 192, "600 K": 269, "900 K": 310}, "gap_of_these_bands_eV": 7.08}, "structure": {"cell": {"a": 6.854, "c": 3.837}, "sites": [["Rb", "2c", "1/3", "2/3", 0], ["Th", "1b", 0, 0, 0.5], ["F", "3f", 0.2201, 0, 0], ["F", "3g", 0.6657, 0, 0.5]], "relaxed_in": "r²SCAN", "starting_structure": "a measured one from the Crystallography Open Database"}, "ground_state": {"method": "r²SCAN", "program": "dft", "energy_above_hull_meV_per_atom": 0, "magnetic_order": "none"}, "notes_on_the_results": {"notes": ["The holes are so heavy that they may hop rather than move in bands, which the calculation assumes.", "The bands have a gap of 7.08 eV, against a gap of 7.12 eV without spin–orbit coupling. r²SCAN puts empty f bands too low and filled ones too high, so these results would be unreliable if the narrow f bands of Th lay near a band edge, which this calculation doesn't tell.", "Within 0.3 eV of their top, the valence bands have maxima at a point near k = (0.33, 0.33, 0.4) (2 valleys, in one spin–orbit branch), at a point near k = (0.33, 0.33, 0.36) (2 valleys, in one spin–orbit branch, 0.03 eV lower), at Γ (one valley, 0.09 eV lower), at H (one valley, shared by 2 bands, 0.10 eV lower) and further off at other points. Here k is in the reciprocal axes of the conventional cell. Valleys with a barrier of under 15 meV between them count as one. Where the coupling parts the spins, a valley that is named for a point may lie beside it.", "The highest power factor is sought among the dopings of 10¹⁷ to 10²¹ per cm³ that give the coefficient the carriers' own sign, and leave the Fermi level within 0.5 eV of the gap. At 300, 600 and 900 K it is still rising at one of those limits."]}, "run_times": {"this_property": ["r²SCAN+SOC single point with band energies, 2 runs (9 atoms, 96 k-points): 8 s (bands at 42 k-points) and 15 s (bands at 74 k-points) on 16 vCPUs (AMD EPYC).", "BoltzTraP2, band interpolation and Boltzmann transport (9 atoms, 36 bands, 76 irreducible k-points): 13 s on 4 vCPUs (Intel Xeon).", "BoltzTraP2, band interpolation and search for valleys (9 atoms, 36 bands, 76 irreducible k-points): 3 s on 4 vCPUs (Intel Xeon).", "Together these used 7.2 vCPU-minutes."]}}